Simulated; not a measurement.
{"formula": "CoGe2", "space_group": "Cmce", "property": "core-level shift in X-ray photoemission", "of": {"line": "Co 2p", "reference": "CoTe₂, in space group 164"}, "method": {"name": "r²SCAN without spin–orbit coupling, with a core electron lifted to the Fermi level on one atom in a supercell of 48 atoms, and the valence electrons relaxed (ΔSCF). Our own script subtracts the reference crystal's result", "program": "VASP 6.6.1", "known_error": "In our tests on 43 lines of metals it missed the measured shifts by 0.3 eV on average, and Pd's and Pt's in intermetallics were about 0.6 too high."}, "notes": ["A positive shift is a higher binding energy than the reference's. The initial-state part is from the level's depth in the ground state, and the screening part is positive where the hole is screened less well than in the reference. Satellites, vibrations and surfaces are left out.", "The level's depth is from the crystal's own cell, and the screening part from two runs of the supercell with the same settings, with the hole and without. There the hole's atom is a species of its own, and the others may have softer PAW files.", "The reference was calculated at its structure as relaxed in r²SCAN+rVV10.", "The remaining notes are on the crystal's structure and ground state.", "r²SCAN puts the magnetic metals Cr, Fe and Co too low in energy beside many of their compounds, so one that has been made can seem unstable, most of all where that element is among its competing phases."], "structure": {"cell": {"a": 10.793, "b": 5.6, "c": 5.607}, "sites": [["Co", "8d", 0.117, 0, 0], ["Ge", "8e", 0.25, 0.2481, 0.25], ["Ge", "8f", 0, 0.1585, 0.3415]], "relaxed_in": "r²SCAN", "starting_structure": "a calculated one from the Materials Project"}, "values": {"binding_energy_from_the_fermi_level_eV": 778.04, "binding_energy_shift_eV": -0.02, "initial_state_part_eV": 0.12, "screening_part_eV": -0.14, "counted_from": "the Fermi level", "reference_counted_from": "the Fermi level"}, "ground_state": {"method": "r²SCAN", "program": "our DFT code", "energy_above_hull_meV_per_atom": 60, "magnetic_order": "none"}, "run_times": {"this_property": ["VASP, r²SCAN ground state with its core levels, 2 runs: 1.9 min (3 atoms, 3,600 k-points) and 5.1 min (12 atoms, 560 k-points) on 16 vCPUs (AMD EPYC).", "VASP, r²SCAN ΔSCF core-level binding energy from a ground state and a core-hole run, 2 runs: 17 min (48 atoms, 32 k-points) and 18 min (54 atoms, 25 k-points) on 16 vCPUs (AMD EPYC).", "Together these used 11 vCPU-hours.", "Its runs, timed or not, include those on its reference."]}}